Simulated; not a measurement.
{"formula": "LiCdP", "space_group": "F-43m", "property": "relaxed structure and ground state", "method": {"name": "RPBE", "program": "dft", "in_general": "The crystal is relaxed with density functional theory in a plane-wave PAW code, using RPBE, a GGA functional, with spin. DFT starts from a learned potential's guess (PET-MAD or PET-OMat) where that lies near the starting structure, and from the starting structure too where the guess goes far. A few collinear magnetic orders are tried wherever a moment survives, and the relaxation keeps the starting symmetry unless such an order lowers it. All this is at 0 K, for perfectly ordered crystals, without zero-point energy, spin–orbit coupling, a Hubbard U or long-range dispersion forces."}, "values": {"volume_Å3_per_atom": 19.84, "density_g_per_cm3": 4.19, "formation_energy_eV_per_atom": -0.469, "band_gap_eV": 0.59, "least_direct_gap_eV": 0.59, "magnetic_order": "none"}, "structure": {"cell": {"a": 6.198}, "sites": [["Li", "4a", 0, 0, 0], ["Cd", "4b", 0.5, 0.5, 0.5], ["P", "4c", 0.25, 0.25, 0.25]], "relaxed_in": "RPBE", "starting_structure": "a calculated one from the Open Quantum Materials Database", "before_relaxation": {"space_group": "F-43m", "cell": {"a": 6.094}, "sites": [["Li", "4a", 0, 0, 0], ["Cd", "4b", 0.5, 0.5, 0.5], ["P", "4c", 0.25, 0.25, 0.25]]}}, "notes_on_the_results": {"notes": ["Relaxed LiCdP: space group F-43m, 3 atoms in the primitive cell, 19.84 Å³ per atom, 4.19 g/cm³", "Neighbours: Li has 4 P at 2.68 Å and 6 Cd at 3.10 Å [LiP₄ tetrahedron]. Cd has 4 P at 2.68 Å and 6 Li at 3.10 Å [CdP₄ tetrahedron]. P has 4 Li at 2.68 Å and 4 Cd at 2.68 Å [PLi₄Cd₄ cube].", "Formation energy: −0.469 eV per atom, from bcc Li (space group Im-3m), hcp Cd (space group P6_3/mmc) and black P (space group Cmce; measured enthalpies usually start from red P or else from white P, which lies higher).", "Magnetism: no moments survive from a start with parallel spins.", "Band gap (RPBE): 0.59 eV, direct, at Γ."]}, "run_times": {"this_calculation": ["The learned potential PET-MAD, first guess at the structure, which DFT may not use (3 atoms): 7 s on 4 vCPUs (AMD EPYC).", "RPBE single point, 3 runs (3 atoms): from 3 s (6×6×6 k-mesh, spin-polarised) to 3 s (9×9×9 k-mesh) on 4 vCPUs (AMD EPYC), summing to 9 s.", "RPBE relaxation (3 atoms, 7×7×7 k-mesh, 5 steps): 4 s on 4 vCPUs (AMD EPYC).", "RPBE single point with band energies, 2 runs (3 atoms, 7×7×7 k-mesh): 3 s (bands at 2 k-points) and 4 s (bands at 72 k-points) on 4 vCPUs (AMD EPYC).", "Together these used 1.8 vCPU-minutes."]}}